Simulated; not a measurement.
{"formula": "Cr2ZrO8", "space_group": "Pmn2_1", "property": "electronic permittivity and Born charges", "method": {"name": "HSE06 perturbation theory, with the ions held, on the structure from r²SCAN", "program": "dft", "known_error": "In our tests of HSE06 on 19 crystals without moments, the electronic permittivity was typically 2% from the measured one, and at worst 35% too low."}, "notes": ["The indices and the reflectance, at normal incidence, hold well below the gap and above the vibrations, and the polarisability is by Clausius and Mossotti's relation. A single permittivity is a mean over directions, and the single index and the reflectance follow from the mean electronic permittivity. The principal indices are listed lowest first, and the birefringence is their spread.", "Tensors have x along a and y in the plane of a and b, and a Born tensor is that of the atom at its site's listed position, with a row for each direction of the field. An element's sites are numbered in the structure's order.", "The structure's stability wasn't tested in HSE06.", "The remaining notes are on the crystal's structure and ground state.", "In a chromate or an alkali metal's vanadate, the gap in r²SCAN can be too wide, as four were by 15 to 23% in our tests."], "values": {"electronic_permittivity": 3.45, "refractive_index": 1.86, "principal_refractive_indices": [1.812, 1.841, 1.918], "birefringence": 0.107, "reflectance_below_the_gap": 0.09, "electronic_polarisability_Å3_per_formula_unit": 20.5, "electronic_permittivity_tensor": [[3.68, 0, 0], [0, 3.28, 0], [0, 0, 3.39]], "born_charges_e": [{"site": "Cr1", "mean": 4.12, "tensor": [[4.69, 0, 0], [0, 3.76, -1.16], [0, -1.38, 3.92]]}, {"site": "Cr2", "mean": 4.06, "tensor": [[4.42, 0, 0], [0, 3.87, -1.31], [0, -1.19, 3.88]]}, {"site": "Zr", "mean": 7.76, "tensor": [[8.6, 0, 0], [0, 6.91, -1.13], [0, 0.19, 7.78]]}, {"site": "O1", "mean": -2.32, "tensor": [[-0.8, 0, 0], [0, -1.5, 2.19], [0, 1.77, -4.68]]}, {"site": "O2", "mean": -0.78, "tensor": [[-0.3, 0, 0], [0, -1.33, -0.76], [0, -0.6, -0.72]]}, {"site": "O3", "mean": -2.63, "tensor": [[-0.73, 0, 0], [0, -3.81, 2.95], [0, 2.77, -3.36]]}, {"site": "O4", "mean": -0.76, "tensor": [[-0.34, 0, 0], [0, -1.23, -0.75], [0, -0.6, -0.73]]}, {"site": "O5", "mean": -2.46, "tensor": [[-3.98, 2.39, -1.05], [1.99, -2.21, 0.74], [-1.35, 1.16, -1.19]]}, {"site": "O6", "mean": -2.26, "tensor": [[-3.79, -1.09, 1.99], [-1.08, -1.13, 0.64], [1.78, 0.62, -1.85]]}]}, "structure": {"cell": {"a": 5.68, "b": 7.622, "c": 8.814}, "sites": [["Cr", "2a", 0, 0.0369, 0], ["Cr", "2a", 0, 0.5852, 0.3233], ["Zr", "2a", 0, 0.2459, 0.6178], ["O", "2a", 0, 0.1021, 0.8203], ["O", "2a", 0, 0.1996, 0.1077], ["O", "2a", 0, 0.4018, 0.4266], ["O", "2a", 0, 0.7477, 0.4317], ["O", "4b", 0.2377, 0.9144, 0.0341], ["O", "4b", 0.2401, 0.5943, 0.2154]], "relaxed_in": "r²SCAN", "starting_structure": "a guess, made by putting other elements into another crystal's structure, and relaxing or resizing it with learned potentials"}, "ground_state": {"method": "r²SCAN", "program": "dft", "energy_above_hull_meV_per_atom": 0, "magnetic_order": "none"}, "run_times": {"this_property": ["HSE06 single point (22 atoms, 12 k-points): 20 s on 16 vCPUs (Intel Xeon).", "HSE06 DFPT permittivity and Born charges with their ground state (22 atoms, 12 k-points, further k-points of its own for the field's response): 59 s on 16 vCPUs (AMD EPYC).", "Together these used 21 vCPU-minutes."]}}